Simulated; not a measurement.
{"formula": "BaSrMgSi2O7", "space_group": "P2_1", "property": "point defect", "of": {"defect": "F on O's site", "site": ["O", "2a", 0.2397, 0.6911, 0.1273]}, "method": {"name": "r²SCAN supercell at one k-point, searched from several starting structures in PBEsol, corrected for its size, and set against HSE06's band edges", "program": "VASP 6.6.1, with our DFT code for the band edges and the permittivity, and pydefect 0.10.1 for the correction"}, "notes": ["The remaining notes are on the crystal's structure and ground state.", "The gap in r²SCAN is typically 20 to 30% too narrow, by our tests."], "caution": "Some of these results are doubtful; see the notes after them.", "structure": {"cell": {"a": 5.275, "b": 8.122, "c": 8.126, "beta": 90.91}, "sites": [["Ba", "2a", 0.0131, 0, 0.0881], ["Sr", "2a", 0.0042, 0.6662, 0.4162], ["Mg", "2a", 0.4979, 0.8335, 0.747], ["Si", "2a", 0.4446, 0.4708, 0.6016], ["Si", "2a", 0.4562, 0.1952, 0.8767], ["O", "2a", 0.2397, 0.6911, 0.1273], ["O", "2a", 0.2513, 0.9727, 0.4045], ["O", "2a", 0.2953, 0.4111, 0.4347], ["O", "2a", 0.3109, 0.0274, 0.8189], ["O", "2a", 0.3122, 0.642, 0.6613], ["O", "2a", 0.3357, 0.2551, 0.0503], ["O", "2a", 0.3492, 0.3333, 0.7404]], "relaxed_in": "r²SCAN", "starting_structure": "a calculated one from the Materials Project"}, "values": {"host_band_gap_eV": 6.3, "stable_charges": null, "transition_levels": [{"charges": "+1/0", "above_valence_band_eV": null, "below_conduction_band_eV": null}, {"charges": "0/-1", "above_valence_band_eV": null, "below_conduction_band_eV": null}], "formation_energy_with_fermi_level_at_valence_band_top_eV": {"+1": -3.11, "0": null, "-1": 7.39}, "formation_energy_with_fermi_level_in_mid_gap_eV": 0.04, "growth_for_these_energies": {"favours_the_defect": "most", "chemical_potentials_from_elements_at_0_K_eV": {"F": -5.08, "O": -4.61}, "in_equilibrium_with": ["elemental Si", "solid Sr₂MgSi₂O₇ from the Materials Project", "solid SrF₂ from the Materials Project", "solid Mg₂SiO₄ from the Materials Project", "solid SrMgSi₂O₆ from our own calculations"]}, "unpaired_electrons": {"+1": 0, "0": 1, "-1": 0}}, "ground_state": {"method": "r²SCAN", "program": "our DFT code", "energy_above_hull_meV_per_atom": 1, "magnetic_order": "none"}, "notes_on_the_results": {"notes": ["Charges from +1 to −1 were calculated, in a supercell of 48 atoms whose images lie 9.6 Å apart. There, at one mean-value k-point, away from Γ, VASP relaxed 13 defect structures with PBEsol, and then, with r²SCAN, the best at each charge that the defect held. A relaxation stops, often at its first step in the second functional, once it is predicted to gain under 4 meV more in the first or 8 meV in the second, and that gain is counted. One that runs out of steps may have up to 50 meV left. The size correction (after Kumagai and Oba) uses a static permittivity of 7.1 to 8.4 by axis. Of three sites it is on the one that is lowest at a charge of +1, by 0.27 and 1.26 eV in PBEsol. Its other charges were started only there, and on another site its levels may differ. Of the seven sites that O has, only three were calculated.", "Aligned by the mean electrostatic potential, HSE06's valence-band top lies 0.81 eV below r²SCAN's, and its conduction-band bottom 0.27 eV above r²SCAN's, whose gap is 5.22 eV with the supercell's settings. Unless it is said below, a deep level stays put while those edges move, so its depth changes by that edge's shift.", "The charges' crossing (+1/−1) lies 5.25 eV above the valence-band top.", "At a charge of +1, it has 1 Si at 1.66 Å, where O had 1 Si at 1.61 Å. At a charge of −1, it has 1 Sr at 2.27 Å, 2 Ba at 2.58 to 2.62 Å, 2 O at 2.63 to 2.71 Å and 1 Si at 2.67 Å, where O had 1 Si at 1.61 Å and 1 Ba at 2.68 Å, and lies 0.9 Å off the site. At a charge of 0 the defect has the localised electron. 34% of its orbital is on one Si, with 34% in all on two O and 17% on one F nearby. The Si's 3 bonds to O, of 1.59 to 1.62 Å, lengthen by 0.07 Å, and its bond to F, of 1.66 Å, lengthens by 0.37 Å. The Si moves 0.27 Å relative to those neighbours.", "These energies put the crystal 1 meV per atom above its competing phases of other formulas, which is within the functional's error, so it is taken as level with them, which narrows the chemical potentials' range or fixes them.", "The following capture's numbers are only for information, and aren't settled, since the energy of one of its two charges isn't. At a charge of 0 the defect can capture a hole from the valence-band top, which frees 4.81 eV. The atoms then move, by 4.1 amu^½ Å in mass-weighted distance, and give 3.04 eV to phonons, so the emission peaks at 1.78 eV. Of that relaxation, 0.51 eV is the correction for the cell's size, mostly for the ions' polarisation beyond it. The motion and its forces are only those within the cell. By the forces that set off that motion, the phonons' mean energy is 53 meV, and so the Huang–Rhys factor is 58. That makes the band 0.94 eV wide at half its height in the cold, and 1.07 eV at 300 K. The two states' parabolas cross 0.26 eV up, which is the classical barrier to capture without light. Any error in HSE06's gap passes into these energies.", "At a charge of 0 the electron is loosely trapped. In our tests such ones came out up to 1.1 eV deeper than in HSE06, so that charge's energy and levels aren't settled.", "These numbers aren't settled, and are only for information. The charges that came out stable are +1, 0 and −1. With the Fermi level at the valence-band top, the formation energy came out at 1.71 eV at a charge of 0. A localised carrier's energy is from an orbital of the distorted cell without it, and moves with its band edge from r²SCAN to HSE06. Counted from the valence-band top, the runs put the level (+1/0) at 4.81 eV and the level (0/−1) at 5.68 eV.", "F₂ and O₂ are taken as no richer than at 1000 K and 1 bar, and all else is at 0 K. With the Fermi level less than 3.11 eV above the valence-band top its energy is below zero, so it would form until it had pushed the Fermi level back.", "Only the nearest neighbours are listed, so longer bonds may be left out. HSE06 often makes so wide a gap too narrow, by a few tenths of an eV or, in the widest, by over 2 eV, so levels may lie further from one edge or both than is given, and one just inside the true gap may be missed. The edges' error also passes into the formation energies of charged states, and of those with a shallow or localised carrier."], "on_the_method": {"known_error": "Twenty donors' levels were 0.15 eV from measured ones on average, but the seven deeper than 0.1 eV were 0.4 off and the worst 1.4; formation energies were 0.5 eV off for Schottky and Frenkel pairs, nearly all in halides, and a like calculation of neutral oxygen vacancies was 0.8 eV off."}}, "run_times": {"this_property": ["Our DFT code, r²SCAN single point (24 atoms, 24 k-points): 21 s on 4 vCPUs (Intel Xeon).", "Our DFT code, HSE06 single point (24 atoms, 16 k-points): 82 s on 16 vCPUs (Intel Xeon).", "Our DFT code, r²SCAN single point with band energies (24 atoms, 54 k-points, bands at 4 k-points): 32 s on 4 vCPUs (Intel Xeon).", "Our DFT code, r²SCAN DFPT Γ-point phonons, permittivity and Born charges with their ground state (24 atoms, 24 k-points, further k-points of its own for the field's response): 59 s on 16 vCPUs (AMD EPYC).", "pydefect, finite-size charge corrections, 16 runs: 2 to 3 s each on 4 vCPUs, summing to 35 s.", "Its runs, timed or not, include those on the perfect crystal, and any on an element, but not those behind its hull of competing phases."]}}